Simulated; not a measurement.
{"formula": "Ca6Pb2NCl", "space_group": "Fm-3m", "property": "effective masses", "method": {"name": "r²SCAN+rVV10 without spin–orbit coupling or phonons, as the bare bands' conductivity masses, averaged over each edge's carriers at 300 K", "program": "The DFT code and BoltzTraP2 26.3.1", "known_error": "In our tests on two lead chalcogenides, of whose gaps spin–orbit coupling takes much, masses without it were about four times the measured ones or more."}, "notes": ["The distance to the next band is the least at one k-point, among the states within 0.1 eV of the edge.", "Spin–orbit coupling splits a degenerate valence top, and in our tests on nine cubic crystals made the holes' density-of-states mass 1.8 times lighter.", "The remaining notes are on the crystal's structure and ground state.", "Without spin–orbit coupling, the gap in r²SCAN+rVV10 of a compound of Pb, Bi or Po can be far wider than the real one, as it is in PbTe and Bi₂Te₃.", "With spin–orbit coupling a gap in r²SCAN+rVV10 is usually too narrow, so it needn't be nearer the real one than the gap without."], "caution": "Some of these results are doubtful; see the notes after them.", "structure": {"cell": {"a": 10.133}, "sites": [["Ca", "24e", 0.2317, 0, 0], ["Pb", "8c", 0.25, 0.25, 0.25], ["N", "4a", 0, 0, 0], ["Cl", "4b", 0.5, 0.5, 0.5]], "relaxed_in": "r²SCAN+rVV10", "starting_structure": "a calculated one from the Alexandria database"}, "values": {"electron_mass_mₑ": 0.14, "electron_density_of_states_mass_mₑ": 0.33, "effective_density_of_conduction_states_at_300_K_per_cm3": 4.8e+18, "conduction_bottom_at": "Γ", "distance_to_the_next_conduction_band_eV": 0.0, "hole_mass_mₑ": 0.085, "hole_density_of_states_mass_mₑ": 0.27, "effective_density_of_valence_states_at_300_K_per_cm3": 3.5e+18, "valence_top_at": "Γ", "distance_to_the_next_valence_band_eV": 0.0}, "ground_state": {"method": "r²SCAN+rVV10", "program": "dft", "energy_above_hull_meV_per_atom": 4, "magnetic_order": "none"}, "notes_on_the_results": {"notes": ["Spin–orbit coupling, which is left out, takes much of HSE06's gap, so the real masses may be far from these, and even several times lighter.", "Two bands meet at the conduction bottom, to within 5 meV.", "Three bands meet at the valence top, to within 5 meV.", "Spin–orbit coupling may invert these bands, which would make these masses false."]}, "run_times": {"this_property": ["r²SCAN+rVV10 single point with band energies, 3 runs (10 atoms, 5×5×5 k-mesh): from 9 s (bands at 16 k-points) to 24 s (bands at 43 k-points) on 4 vCPUs (Intel Xeon), summing to 48 s.", "r²SCAN+rVV10 single point with band energies, 3 runs (10 atoms, 5×5×5 k-mesh): from 6 s (bands at 81 k-points) to 23 s (bands at 320 k-points) on 16 vCPUs, summing to 37 s.", "BoltzTraP2, band interpolation and Boltzmann transport (10 atoms, 8 bands, 158 irreducible k-points): 6 s on 4 vCPUs (Intel Xeon).", "Together these used 13 vCPU-minutes."]}}